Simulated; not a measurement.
{"property": "binding energies and charge levels of a defect pair", "host": "germanium", "formula": "Ge", "space_group": "Fd-3m", "defect": "Bi on a site of Ge next to Si on a site of Ge", "symbol": "Bi_Ge–Si_Ge", "method": "The defects' values and the gaps are calculated by DFT, and not measured. The main ones are the hybrid HSE06's, with r²SCAN's beside them where those were obtained. The program is the DFT code, a plane-wave PAW code, at 420 eV, with one mean-value k-point in each supercell. In every functional the cell is held at r²SCAN's lattice, and the host's sites and the distances between them are r²SCAN's. At each charge r²SCAN relaxed many starts in the small cell (sites, bonds made or broken, spins and random moves), and the best of those in the main cell. HSE06 then relaxed the best few at the charges that might be stable, with further starts where a carrier might settle on one atom. In the main cell the lowest states' energies add r²SCAN's change from that k-point to a 2×2×2 mesh. Charged cells have Kumagai and Oba's correction (Phys. Rev. B 89, 195205), by our own code, with the static permittivity. Band edges are the perfect crystal's in the same functional, a hybrid's from a coarse mesh plus r²SCAN's change to a fine one, and they aren't shifted to the measured gap. As a check of the size, r²SCAN's lowest structures were relaxed again in the large cell. There is no spin–orbit coupling, dispersion term or vibrational energy. Each run's spin is collinear and fixed. Open shells with no net spin were tried only on dangling bonds in a covalent crystal, or where some moments had turned over by themselves. Holes on separate anions were mostly tried only with parallel spins, so their net spin is undecided.", "known_error": "Against 60 measured levels of pairs, most of them in Si and none a deep one in an oxide, this method's HSE06 missed by 0.09 eV on average and by at most 0.42, so close levels or spins may be in the wrong order, and 14 of the 60 came out metastable or at or beyond a band's edge. Against 18 measured binding energies HSE06 missed by 0.21 eV on average and by at most 0.74, nearly always binding too strongly. Other functionals' values weren't checked against measurements. Levels in wide-gap oxides and nitrides are probably less sure, since they move with the share of exact exchange. The large cell moved about 95% of r²SCAN's levels and bindings by 0.09 eV or less, though it tends to move a layered host's further. Searching 61 defects again, with three times the random moves, found a lower state in HSE06 for 5 of them, by 0.2 to 0.5 eV, and at 7 of 183 stable charges.", "definitions": "The two parts are nearest neighbours of their kinds of site, and an interstitial lies beside its partner or on an atom beside it. A binding energy is the separate parts' energy less the pair's, so it's positive where they attract. At a fixed charge the parts share it in the cheapest way that their counted states allow, which may leave a hole (h⁺) or an electron (e⁻) to the crystal. At a given Fermi level each has its own stable charge, and electrons come and go at that level. A neutral defect is the lowest of its neutral state and its charged ones with their carriers given to the crystal, at the band's edge or self-trapped. Each charge has the lowest sites, shape and spin that were found for it, so a level may join states on unlike sites. Levels are thermodynamic. Stable charges, structures and unlabelled values are HSE06's. A level at or just beyond an edge is of a localised state, and may lie inside the real gap, above all where HSE06's is too narrow. Another functional's values are for the same charges, from its own valence band, and may lie outside its own gap. They're left out where no such state was obtained in it, or its lowest isn't counted. A state isn't counted if a carrier has over 30% of its weight spread on the far half of the atoms, so shallow, hydrogen-like levels are missing, and such a donor or acceptor shows as charged across the gap. Nor is one in which the host breaks down at an extreme charge, by joining its anions with more holes than the parts bring or by further atoms leaving their sites, though most that have a milder charge's shape do count, as do most pairs with v_O at +2. Such states weren't searched in full. A state's energy is its cell's less the perfect cell's, with its electrons exchanged at the valence band's top and no reservoir for its atoms. Its nearest atoms are in Å from its middle. An atom's moment is the spin in its share of the cell, which can be a neighbour's dangling bond's. A small v is a vacancy.", "notes_with_values_in_HSE06_unless_they_name_another_method": [], "band_gap_eV": {"HSE06": 0.75, "r2SCAN": 0.35}, "binding_energies": {"at_fixed_charge": [{"reaction": "Bi_Ge(+1) + Si_Ge(0) → Bi_Ge–Si_Ge(+1)", "binding_eV": {"HSE06": -0.03, "r2SCAN": -0.03, "r2SCAN_in_the_large_cell": -0.03}}], "by_fermi_level_in_HSE06": [{"fermi_level": "the valence band's top", "reaction": "Bi_Ge(+1) + Si_Ge(0) → Bi_Ge–Si_Ge(+1)", "binding_eV": {"HSE06": -0.03}}, {"fermi_level": "mid-gap", "reaction": "Bi_Ge(+1) + Si_Ge(0) → Bi_Ge–Si_Ge(+1)", "binding_eV": {"HSE06": -0.03}}, {"fermi_level": "the conduction band's bottom", "reaction": "Bi_Ge(+1) + Si_Ge(0) → Bi_Ge–Si_Ge(+1)", "binding_eV": {"HSE06": -0.03}}], "between_neutral_defects_in_HSE06": {"binding_eV": {"HSE06": -0.03}, "with_their_carriers_in_the_crystal": ["Bi_Ge–Si_Ge(+1)", "Bi_Ge(+1)"]}, "further_apart_in_r2SCAN": {"charge": 1, "about": "Some pairings beyond nearest neighbours, on the nearest pair's kinds of site, each relaxed once at its spin, with no search. A negative energy means that it's bound more strongly.", "pairings": [{"sites_apart_Å": 4.01, "energy_above_the_nearest_pair_eV": {"r2SCAN": -0.04}}, {"sites_apart_Å": 4.71, "energy_above_the_nearest_pair_eV": {"r2SCAN": -0.03}}, {"sites_apart_Å": 5.68, "energy_above_the_nearest_pair_eV": {"r2SCAN": -0.04}}]}}, "stable_charges_in_HSE06": [1], "charge_transition_levels": [], "parts_alone": {"Bi_Ge": {"stable_charges_in_HSE06": [1], "charge_transition_levels": []}, "Si_Ge": {"stable_charges_in_HSE06": [0], "charge_transition_levels": []}}, "states": [{"method": "HSE06, with r²SCAN's change to the finer mesh in its energy", "charge": 1, "stable_for_fermi_levels_eV": [0.0, 0.75], "net_spin_μB": 0, "structure": "One Bi lies on a 4-fold site of Ge, with 1 Si at 2.64 Å and 3 Ge at 2.69 Å. One Si lies on a 4-fold site of Ge, with 3 Ge at 2.40 Å and 1 Bi at 2.64 Å. Those two atoms are 2.64 Å apart.", "energy_eV": {"HSE06": -4443.971}, "of_which_Kumagai_Oba_correction_eV": 0.097, "nearest_atoms": ["Bi 0.76 0.76 -0.76", "Si -0.76 -0.76 0.76", "Ge 0.77 -2.07 2.07", "Ge -2.07 -2.07 -0.77", "Ge -2.07 0.77 2.07", "Ge -0.77 2.33 -2.33", "Ge 2.33 -0.77 -2.33", "Ge 2.33 2.33 0.77"]}, {"method": "HSE06, with r²SCAN's change to the finer mesh in its energy", "charge": -1, "stable_for_fermi_levels_eV": null, "net_spin_μB": 0, "structure": "One Si lies on a 4-fold site of Ge, with 3 Ge at 2.39 to 2.41 Å and 1 Bi at 2.68 Å. One Bi lies 0.42 Å from a 4-fold site of Ge, with 1 Si at 2.68 Å and 3 Ge at 2.72 to 3.33 Å. One Ge lies between the sites, with 6 Ge at 2.43 to 3.10 Å. A 4-fold site of Ge is empty, 4.10 Å from the Si, 2.04 Å from the Bi and 1.29 Å from the Ge.", "energy_eV": {"HSE06": -4442.014}, "of_which_Kumagai_Oba_correction_eV": 0.038}], "search": {"charges_tried": [-1, 0, 1, 2, 3], "r2SCAN_relaxations_in_the_small_cell": 194, "r2SCAN_relaxations_in_the_main_cell": 9, "HSE06_relaxations": 3}, "host_crystal": {"lattice": "relaxed in r²SCAN", "primitive_cell_Å": ["0.0000 2.8377 -2.8377", "-2.8373 -2.8377 0.0000", "0.0000 2.8377 2.8377"], "atoms_Å": ["Ge -2.1280 0.7094 -2.1283", "Ge -0.7093 2.1283 2.1283"], "static_permittivity_in_r2SCAN_xx_yy_zz": [17.6, 17.6, 17.6], "supercells": {"small": {"atoms": 64, "nearest_image_Å": 11.3}, "main": {"atoms": 216, "nearest_image_Å": 17.0, "matrix": [[3, 6, 3], [3, 0, 3], [3, 0, -3]], "k_point": [0.23, -0.23, -0.25]}, "large": {"atoms": 440, "nearest_image_Å": 23.7}}}, "run_times": ["search of many r²SCAN relaxations, four at a time, in the small cell, 8 runs (64 atoms): 707 to 2,285 s each on 16 vCPUs (AMD EPYC, Intel Xeon).", "r²SCAN relaxation, in the main cell: 79 s on 32 vCPUs (AMD EPYC).", "r²SCAN relaxation, in the main cell, 12 runs: 6 to 16 s each on one H100.", "HSE06 band edges, in the primitive cell (2 atoms): 10 s on 32 vCPUs (AMD EPYC).", "r²SCAN band edges, in the primitive cell, 2 runs (2 atoms): 6 to 20 s each on 32 vCPUs (AMD EPYC).", "HSE06 relaxation, in the main cell, 4 runs: 16 to 64 s each on one H100.", "r²SCAN single point, in the main cell on 2×2×2 k-points: 239 s on 32 vCPUs (AMD EPYC).", "r²SCAN single point, in the main cell on 2×2×2 k-points, 7 runs: 10 to 12 s each on one H100.", "r²SCAN single point, in the main cell, 2 runs: 5 s each on one H100.", "r²SCAN relaxation, in the large cell, 2 runs: 14 to 17 s each on one H100."]}